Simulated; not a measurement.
{"formula": "DyNiSb", "space_group": "F-43m", "property": "infrared spectrum", "method": {"name": "r²SCAN, from the harmonic vibrations at Γ and the Born charges", "program": "our DFT code", "known_error": "In our tests of r²SCAN on 200 measured infrared and Raman lines of 41 crystals, half of the frequencies were within 1.6% and nine in ten within 7%, soft ones worst, but no intensity was compared with a measurement; none of those tests used our PAW files with 4f in the core."}, "notes": ["By symmetry, the optical modes are 2T2, seen in both Raman and infrared spectra.", "Only a few kinds of bond are examined in naming a mode's motion, so it may also stretch others.", "The lines are at their harmonic, transverse frequencies. Stability away from Γ wasn't calculated. Intensities are areas, averaged over directions and for a mole of the formula as it's written. A relative one has the largest as 100. Only the main shares of the kinetic energy are given.", "The values leave out spin–orbit coupling.", "The remaining notes are on the crystal's structure and ground state.", "Dy is calculated as trivalent, with its 4f electrons held in the core, so their moment and levels are left out. Its PAW file is pslibrary's, regenerated with an added f projector that was set by agreement with VASP.", "The ground state's values with spin–orbit coupling are our DFT code's without it, plus the changes that VASP finds in r²SCAN, since our DFT code can't add it with our PAW files that hold 4f electrons in the core."], "caution": "The crystal's structure or ground state is in some doubt; see the notes after the results.", "values": {"infrared_active_lines": 2, "strongest_line_cm-1": 174, "its_intensity_km_per_mol": 331, "total_intensity_km_per_mol": 335, "highest_polar_longitudinal_frequency_cm-1": 189, "lines": [{"frequency_cm-1": 162, "symmetry": "T2", "relative_intensity": 1, "raman_active": true, "kinetic_energy": "Sb 63%, Dy 35%"}, {"frequency_cm-1": 174, "symmetry": "T2", "relative_intensity": 100, "raman_active": true, "kinetic_energy": "Ni 80%, Dy 18%", "motion": "stretches Ni–Sb"}]}, "structure": {"cell": {"a": 6.309}, "sites": [["Dy", "4a", 0, 0, 0], ["Ni", "4c", 0.25, 0.25, 0.25], ["Sb", "4b", 0.5, 0.5, 0.5]], "relaxed_in": "r²SCAN", "starting_structure": "a measured one from the Crystallography Open Database"}, "ground_state": {"method": "r²SCAN", "program": "our DFT code", "energy_above_hull_meV_per_atom": 0, "magnetic_order_without_4f_moments": "none"}, "notes_on_the_results": {"notes": ["The Born charges, as means over directions and each element's atoms, are 2.09 for Dy, −2.27 for Ni and 0.18 for Sb. A flat surface's strongest phonon polariton, at which the permittivity is −1, lies at 188 cm⁻¹.", "The remaining notes are on the crystal's structure and ground state.", "Learned potentials relaxed some other structures of this formula and put them higher, and DFT didn't calculate them, so one may still be lower.", "Without spin–orbit coupling, a narrow gap in r²SCAN of a compound of Sb, Te, Hg or Tl can be too wide as well as too narrow."]}, "run_times": {"this_property": ["Our DFT code, r²SCAN DFPT Γ-point phonons, permittivity and Born charges with their ground state (3 atoms, 7×7×7 k-mesh, 10×10×10 non-uniform k-mesh for the field's response in a reduced basis): 2.2 min on 4 vCPUs (AMD EPYC)."]}}